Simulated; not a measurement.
{"formula": "C18H9Cl2N3O3", "space_group": "P-1", "property": "relaxed structure and formation energy", "method": {"name": "r²SCAN+rVV10", "program": "dft", "known_error": "On molecular and organic crystals with hydrogen in our tests, none with a Hubbard U, it put 14 formation energies 0.1 eV per atom below their measured enthalpies, and made volumes 5% too small, on average. Its competing phases and elements may have used any of our builds. Put on one zero, their energies agreed within 0.13 meV per atom in nine of ten, but about one magnetic run in fifty ended in another state."}, "notes": ["The hull is built from a list of measured and predicted phases of these elements, in the same method. Most of those were relaxed by a learned potential and then loosely by DFT, which in a few left the potential's cell as it was.", "The formation energy leaves out zero-point energy, which matters with so much hydrogen, and in our tests those of compounds rich in N–H bonds lay 0.06 to 0.19 eV per atom below their measured enthalpies.", "The cohesive energy is relative to free atoms, and not to free molecules.", "An organic compound can lie far above the hull and still keep, since its bonds change only over high barriers.", "The groups are judged by their atoms' distances, and leave out bonds to metals.", "A label such as C1 counts that element's sites, in the structure's order.", "The formation energy is relative to graphite, H₂ molecules, O₂ molecules, N₂ molecules and Cl₂ molecules.", "Our list of phases has no other structure of this formula, so none was compared.", "In a crystal of molecules, the gap in r²SCAN+rVV10 was typically 35 to 45% narrower than by G₀W₀ in our tests."], "values": {"formation_energy_eV_per_atom": -0.059, "energy_above_hull_meV_per_atom": 383, "cohesive_energy_eV_per_atom": 5.35, "band_gap_eV": 3.09, "gap_is_direct": false, "least_direct_gap_eV": 3.13, "density_g_per_cm3": 1.65, "volume_Å3_per_atom": 11.12, "magnetic_order": "none", "covalent_groups_of_non_metals_per_formula_unit": {"C18H9Cl2N3O3": 1}, "dimensions_of_bonding": 0, "is_polar": false, "nearest_neighbours_Å": {"H–N": 1.02, "C–H": 1.08, "C–N": 1.15, "C–O": 1.22, "C–C": 1.38, "C–Cl": 1.73}, "neighbours": {"C1, C4, C5, C8, C11, C12 and C14": "1 H at 1.08 Å and 2 C at 1.38 to 1.39 Å (C–C–C 117 to 120°)", "C2 and C7": "3 C at 1.38 to 1.50 Å", "C3": "1 H at 1.10 Å, 2 O at 1.42 and 1.44 Å and 1 C at 1.50 Å", "C6": "2 C at 1.38 and 1.40 Å and 1 N at 1.40 Å", "C9 and C13": "1 O at 1.40 to 1.41 Å and 3 C at 1.46 to 1.59 Å", "C10 and C16": "2 C at 1.39 Å (121 to 122° apart) and 1 Cl at 1.73 to 1.74 Å", "C15 and C18": "1 N at 1.15 Å and 1 C at 1.46 to 1.48 Å (N–C–C 176 to 177°)", "C17": "1 O at 1.22 Å, 1 N at 1.35 Å (O–C–N 128°) and 1 C at 1.56 Å", "H1, H2, H3, H4, H5, H6, H7 and H8": "1 C at 1.08 to 1.10 Å", "H9": "1 N at 1.02 Å, facing 1 O at 1.87 Å (N–H···O 163°)", "O1 and O2": "2 C at 1.40 to 1.44 Å (107 to 110° apart)", "O3": "1 C at 1.22 Å", "N1 and N3": "1 C at 1.15 Å", "N2": "1 H at 1.02 Å and 2 C at 1.35 and 1.40 Å (C–N–C 112°)", "Cl1 and Cl2": "1 C at 1.73 to 1.74 Å"}, "lowest_mixture_of_other_formulas": [{"formula": "C", "share_of_atoms": 0.457}, {"formula": "NH4Cl", "space_group": "P-43m", "share_of_atoms": 0.343, "formation_energy_eV_per_atom": -0.706, "structure_is_from": "the Materials Project"}, {"formula": "C3H3O3N3", "space_group": "C2/c", "share_of_atoms": 0.114, "formation_energy_eV_per_atom": -0.711, "structure_is_from": "the Materials Project"}, {"formula": "CO2", "space_group": "Pa-3", "share_of_atoms": 0.086, "formation_energy_eV_per_atom": -1.384, "structure_is_from": "the Materials Project"}], "energy_above_that_mixture_meV_per_atom": 383}, "structure": {"cell": {"a": 7.239, "b": 8.989, "c": 12.629, "alpha": 72.92, "beta": 87.84, "gamma": 82.33}, "sites": [["C", "2i", 0.0423, 0.2325, 0.0648], ["C", "2i", 0.0515, 0.385, 0.8715], ["C", "2i", 0.0529, 0.6453, 0.6291], ["C", "2i", 0.1096, 0.6661, 0.152], ["C", "2i", 0.119, 0.8213, 0.9583], ["C", "2i", 0.1249, 0.3362, 0.9787], ["C", "2i", 0.1371, 0.7744, 0.5455], ["C", "2i", 0.1414, 0.7758, 0.4349], ["C", "2i", 0.1789, 0.49, 0.7978], ["C", "2i", 0.1926, 0.7703, 0.0648], ["C", "2i", 0.2035, 0.8939, 0.5762], ["C", "2i", 0.2146, 0.8949, 0.3549], ["C", "2i", 0.2628, 0.4261, 0.6993], ["C", "2i", 0.2755, 0.0144, 0.4967], ["C", "2i", 0.2752, 0.2555, 0.7239], ["C", "2i", 0.2812, 0.0132, 0.387], ["C", "2i", 0.3258, 0.501, 0.8814], ["C", "2i", 0.4453, 0.478, 0.6597], ["H", "2i", 0.0985, 0.3456, 0.3799], ["H", "2i", 0.0997, 0.1951, 0.1476], ["H", "2i", 0.0891, 0.6824, 0.4115], ["H", "2i", 0.1707, 0.6269, 0.2342], ["H", "2i", 0.1882, 0.9021, 0.893], ["H", "2i", 0.2004, 0.8939, 0.6619], ["H", "2i", 0.2209, 0.8965, 0.2688], ["H", "2i", 0.3279, 0.1079, 0.5198], ["H", "2i", 0.3632, 0.3964, 0.0499], ["O", "2i", 0.0995, 0.6412, 0.7383], ["O", "2i", 0.1229, 0.4925, 0.6183], ["O", "2i", 0.4539, 0.58, 0.8575], ["N", "2i", 0.2774, 0.122, 0.7418], ["N", "2i", 0.2832, 0.4084, 0.982], ["N", "2i", 0.4138, 0.4842, 0.3761], ["Cl", "2i", 0.3751, 0.1627, 0.289], ["Cl", "2i", 0.3922, 0.8425, 0.0902]], "relaxed_in": "r²SCAN+rVV10", "before_relaxation": {"source": "a measured one from the Crystallography Open Database", "space_group": "P-1", "cell": {"a": 7.274, "b": 9.141, "c": 12.81, "alpha": 72.9, "beta": 87.39, "gamma": 83.67}, "sites": [["C", "2i", 0.0395, 0.235, 0.0637], ["C", "2i", 0.055, 0.3836, 0.8726], ["C", "2i", 0.0578, 0.6397, 0.6352], ["C", "2i", 0.1059, 0.6689, 0.1502], ["C", "2i", 0.1215, 0.8198, 0.959], ["C", "2i", 0.1245, 0.3365, 0.9784], ["C", "2i", 0.1388, 0.7697, 0.5503], ["C", "2i", 0.144, 0.7694, 0.4416], ["C", "2i", 0.1853, 0.4871, 0.7994], ["C", "2i", 0.1912, 0.7711, 0.064], ["C", "2i", 0.2021, 0.8912, 0.5786], ["C", "2i", 0.2146, 0.8882, 0.361], ["C", "2i", 0.2656, 0.4269, 0.7016], ["C", "2i", 0.2714, 0.0113, 0.4984], ["C", "2i", 0.2752, 0.2577, 0.7247], ["C", "2i", 0.2781, 0.0079, 0.3909], ["C", "2i", 0.3313, 0.4991, 0.8814], ["C", "2i", 0.4499, 0.48, 0.6605], ["H", "2i", 0.0801, 0.3464, 0.3702], ["H", "2i", 0.0887, 0.2034, 0.1352], ["H", "2i", 0.0988, 0.6871, 0.4225], ["H", "2i", 0.1557, 0.6366, 0.2216], ["H", "2i", 0.1833, 0.8904, 0.9025], ["H", "2i", 0.1979, 0.8918, 0.6527], ["H", "2i", 0.2195, 0.8878, 0.2868], ["H", "2i", 0.3138, 0.095, 0.517], ["H", "2i", 0.347, 0.397, 0.035], ["O", "2i", 0.1091, 0.6368, 0.742], ["O", "2i", 0.1274, 0.4912, 0.6224], ["O", "2i", 0.4603, 0.5775, 0.8572], ["N", "2i", 0.2773, 0.1276, 0.7415], ["N", "2i", 0.2854, 0.4087, 0.9808], ["N", "2i", 0.4092, 0.483, 0.374], ["Cl", "2i", 0.3692, 0.1578, 0.2914], ["Cl", "2i", 0.3905, 0.8446, 0.0893]]}}, "measured": ["Measured at 100 K: a = 7.274 Å, b = 9.141 Å, c = 12.810 Å, α = 72.90°, β = 87.39° and γ = 83.67° (Bentabed-Ababsa et al., Organic & Biomolecular Chemistry, 2008; COD 7150944). The relaxed volume is 3.8% smaller. In the measured cell, the relaxed fractional coordinates put every atom but H within 0.09 Å of its measured place, and every H within 0.23 Å. A measured place of H is often rough, above all where it was found with X-rays, which hardly see H and put it too near the atom that it is bonded to."], "notes_on_the_results": {"notes": ["DFT reaches this structure both by itself and after a learned potential has taken the relaxation's first steps. No distortion of lower symmetry was looked for, except any that an order of spins or orbitals brings, so the crystal may be unstable against one.", "The strongest bonds, judged by their lengths, form separate C₁₈H₉O₃N₃Cl₂ groups, and the shortest contact between those is H–O at 1.87 Å. Between atoms other than H it is O–N at 2.87 Å.", "No moments survive from a start with parallel spins.", "The band gap is indirect, from the zone-boundary point k = (0.5, 0, −0.5) to the zone-boundary point k = (0, 0, 0.5). The least direct gap lies at the zone-boundary point k = (0.5, 0, −0.5). Here k is in the reciprocal axes of the conventional cell."]}, "run_times": {"relaxation_and_ground_state": ["The learned potential PET-MAD, first guess at the structure, which DFT may not use (70 atoms): 52 s on 4 vCPUs (AMD EPYC).", "r²SCAN+rVV10 single point, 2 runs (70 atoms, 18 k-points, spin-polarised): 39 to 43 s each on 16 vCPUs (Intel Xeon).", "r²SCAN+rVV10 relaxation, 4 runs (70 atoms): from 20 s (18 k-points, 2 steps) to 2.0 min (18 k-points, 15 steps) on 16 vCPUs (Intel Xeon), summing to 4.1 min.", "r²SCAN+rVV10 single point with band energies, 2 runs (70 atoms, 18 k-points): 45 s (bands at 29 k-points) and 58 s (bands at 70 k-points) on 16 vCPUs (Intel Xeon).", "Together these used 2.0 vCPU-hours."]}}